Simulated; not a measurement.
{"formula": "GeSiON2", "space_group": "Cm", "property": "piezoelectric response", "method": {"name": "r²SCAN, from the Berry phases and stresses of strained cells, the Born charges and the vibrations at Γ, at 0 K", "program": "dft", "known_error": "In our tests of r²SCAN on three crystals like wurtzite, d₃₃ was 2 to 20% from the measured one, and a soft crystal's coefficients, or those whose electrons' and atoms' parts largely cancel, can be much further off."}, "notes": ["The coefficients are the independent ones of one domain, in Voigt's notation, with x along a and y in the plane of a and b. e is for a held strain, and d for a free crystal. Both change sign in the inverted crystal.", "The remaining notes are on the crystal's structure and ground state.", "The gap in r²SCAN is typically 20 to 30% too narrow, by our tests."], "structure": {"cell": {"a": 5.623, "b": 9.077, "c": 4.987, "beta": 90.49}, "sites": [["Ge", "4b", 0, 0.1781, 0], ["Si", "4b", 0.195, 0.3266, 0.4952], ["O", "2a", 0.1119, 0, 0.9485], ["O", "2a", 0.6585, 0, 0.4212], ["N", "4b", 0.2124, 0.2989, 0.8346], ["N", "4b", 0.4633, 0.2734, 0.354]], "relaxed_in": "r²SCAN", "starting_structure": "a calculated one from the Materials Project"}, "values": {"largest_longitudinal_e_C_per_m2": 0.32, "largest_longitudinal_d_pC_per_N": 2.2, "largest_shear_d_pC_per_N": 4.9, "size_of_hydrostatic_d_pC_per_N": 0.3, "largest_longitudinal_g_mV_m_per_N": 39.4, "largest_thickness_coupling_k2_percent": 0.6, "largest_shear_thickness_coupling_k2_percent": 1.5, "largest_clamped_film_e31f_C_per_m2": 0.38, "largest_harvesting_figure_GPa": 2.6, "e_C_per_m2": {"e11": -0.1, "e12": 0.13, "e13": -0.08, "e15": -0.13, "e24": -0.21, "e26": 0.15, "e31": -0.05, "e32": -0.18, "e33": 0.32, "e35": 0.0}, "d_pC_per_N": {"d11": -0.7, "d12": 0.8, "d13": -0.3, "d15": -1.1, "d24": -4.3, "d26": 2.3, "d31": -0.1, "d32": -0.9, "d33": 1.2, "d35": 0.0}, "elastic_constants_GPa": {"C11": 218, "C12": 75.3, "C13": 28.3, "C22": 258, "C23": 47.0, "C33": 297, "C44": 48.9, "C55": 121, "C66": 63.5, "C15": -1.8, "C25": 2.2, "C35": 0.9, "C46": -1.2}}, "ground_state": {"method": "r²SCAN", "program": "dft", "energy_above_hull_meV_per_atom": 51, "magnetic_order": "none"}, "notes_on_the_results": {"notes": ["The longitudinal e is largest in size along (x, y, z) = (−0.05, 0.00, 1.00), at +0.32 C/m². Of that, −0.47 comes from the electrons with the atoms held, and +0.79 from the atoms' shifts, to which the vibration at 831 cm⁻¹ (76% N and 21% Si, by kinetic energy) gives +0.60.", "A plate's most nearly longitudinal thickness vibration has a coupling k² of up to 0.6%, with the plate's normal along (x, y, z) = (−0.42, 0.81, 0.42). Along it, the static permittivity with the cell held is 6.2, and the stiffness against stretching is 221 GPa. A shear thickness vibration's k² is up to 1.5%, with the normal along (x, y, z) = (0.26, 0.95, 0.14). Its motion is along (x, y, z) = (−0.12, −0.05, 0.99), with an e of 0.21 C/m² in size and a stiffness at zero field of 57.6 GPa. The static permittivity along that normal is 6.0.", "In a film that its substrate holds in the plane, the transverse coefficient e₃₁,f, which is the charge on its faces for a stretch in the plane, is up to 0.38 C/m² in size, with the film's normal along (x, y, z) = (−0.06, 0.91, 0.41). With that normal, e₃₁,f is +0.38 C/m² for a stretch along (x, y, z) = (−0.27, −0.41, 0.87), against +0.03 for one across that. Of the +0.38, −0.41 comes from the electrons with the atoms held, and +0.79 from the atoms' shifts. The harvesting figure e₃₁,f²/ε is up to 2.6 GPa, with the normal along (x, y, z) = (−0.08, 0.91, 0.40), where the film's relative permittivity is 6.2.", "In size, the largest longitudinal d is 2.2 pC/N, along (x, y, z) = (−0.33, 0.83, 0.44). The largest voltage coefficient g of a plate with electrodes on its faces, which is d over the free crystal's permittivity, both along its normal, is 39.4 mV m/N, along (x, y, z) = (−0.33, 0.84, 0.43). The largest shear coefficient of any cut is 4.9 pC/N in size, with the field along b, and the shear in a plane that contains the field. The hydrostatic coefficient, which is the polarisation that an equal pressure on all sides gives, is 0.3 pC/N in size."]}, "run_times": {"this_property": ["r²SCAN DFPT Γ-point phonons, permittivity and Born charges with their ground state (10 atoms, 72 k-points, further k-points of its own for the field's response): 46 s on 4 vCPUs (Intel Xeon 6975P-C).", "r²SCAN single point with Berry-phase polarisation, 9 runs (10 atoms, 5×5×5 k-mesh): 13 to 24 s each on 4 vCPUs (Intel Xeon), summing to 2.7 min.", "Together these used 14 vCPU-minutes."]}}